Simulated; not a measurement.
{"formula": "C10H8CdN6S2", "space_group": "Cmce", "property": "point defect", "of": {"defect": "H vacancy", "site": ["H", "16g", 0.1102, 0.1991, 0.0596]}, "method": {"name": "HSE06 supercell at one k-point, with the atoms held where r²SCAN+rVV10 left them after a search in PBEsol, and corrected for its size", "program": "VASP 6.6.1, with our DFT code for the band gap and the permittivities, and pydefect 0.10.1 for the correction"}, "notes": ["Only the nearest neighbours are listed, so longer bonds may be left out.", "The remaining notes are on the crystal's structure and ground state.", "The gap in r²SCAN+rVV10 is typically 20 to 30% too narrow, by our tests."], "caution": "Some of these results are doubtful; see the notes after them.", "values": {"host_band_gap_eV": 3.15, "stable_charges": [1, -1], "transition_levels": [{"charges": "+1/-1", "above_valence_band_eV": 1.71, "below_conduction_band_eV": 1.45}]}, "structure": {"cell": {"a": 9.979, "b": 14.988, "c": 8.576}, "sites": [["Cd", "4a", 0, 0, 0], ["C", "8e", 0.25, 0.0363, 0.25], ["C", "8e", 0.25, 0.2147, 0.25], ["C", "8f", 0, 0.1217, 0.6983], ["C", "16g", 0.1719, 0.1665, 0.1468], ["N", "8f", 0, 0.1167, 0.8363], ["N", "16g", 0.1687, 0.0772, 0.1501], ["H", "8e", 0.25, 0.2868, 0.25], ["H", "8e", 0.25, 0.4639, 0.25], ["H", "16g", 0.1102, 0.1991, 0.0596], ["S", "8f", 0, 0.1307, 0.5114]], "relaxed_in": "r²SCAN+rVV10", "starting_structure": "a measured one from the Crystallography Open Database"}, "ground_state": {"method": "r²SCAN+rVV10", "program": "our DFT code", "energy_above_hull_meV_per_atom": 245, "magnetic_order": "none"}, "notes_on_the_results": {"notes": ["Charges from +3 to −1 were calculated, in a supercell of 108 atoms whose images lie 10.0 Å apart. There, at one mean-value k-point, away from Γ, VASP relaxed ten defect structures with PBEsol, and then, with r²SCAN+rVV10, the best at each charge that the defect held. A relaxation stops, often at its first step in the second functional, once it is predicted to gain under 4 meV more in the first or 8 meV in the second, and that gain is counted. One that runs out of steps may have up to 50 meV left. The size correction (after Kumagai and Oba) uses a static permittivity of 3.8 to 5.2 by axis. Of two sites it is on the one that is lowest at a charge of +1, by 2.69 eV in PBEsol. Its other charges were started only there, and on another site its levels may differ.", "VASP then ran HSE06 on three of the defect's structures and on the perfect cell, with the atoms held. Those are the states that were stable in r²SCAN or might become so, and the hybrid hasn't tested any other charge. The valence-band top is the perfect cell's highest level, moved by r²SCAN's step from its k-point to the true top, and the gap of 3.2 eV is HSE06's by our DFT code.", "As the Fermi level rises through the gap, the defect's charge goes from +1 to −1. (+1/−1) lies 1.71 eV above the valence-band top and 1.45 eV below the conduction-band bottom. It takes more than one electron at once (negative U), and there the charge 0 lies 0.66 eV higher.", "Counting from the valence-band top, the study from r²SCAN+rVV10's energies, in the same gap, has (+1/−1) at 1.64 eV.", "At a charge of +1, one S atom nearby moves 1.8 Å towards the site, and then has 2 C at 1.66 to 1.80 Å. At a charge of −1, one H atom nearby moves 1.5 Å, and then has 1 C at 1.08 Å, while one other H atom moves 1.1 Å towards the site, and two C have formed a bond of 1.55 Å.", "At a charge of +1, HSE06 leaves a force of 1.1 eV/Å, net of any in the perfect cell, on an atom, so that state might gain up to some tenths of an eV by relaxing.", "It didn't settle on every site, so a lower one may have been missed.", "HSE06 often makes so wide a gap too narrow, by a few tenths of an eV or, in the widest, by over 2 eV, so levels may lie further from one edge or both than is given, and one just inside the true gap may be missed.", "The remaining notes are on the crystal's structure and ground state.", "Its volume ends 6% smaller than in the measured structure from which it began. The calculation leaves out thermal and zero-point expansion."], "on_the_method": {"known_error": "This sort of defect wasn't checked systematically, but donors' levels deeper than 0.1 eV were 0.3 eV from measured ones on average, and anion vacancies' 0.5 eV."}}, "run_times": {"this_property": ["Our DFT code, r²SCAN single point (54 atoms, 16 k-points): 23 s on 4 vCPUs (AMD EPYC).", "Our DFT code, r²SCAN single point (54 atoms, 72 k-points): 13 s on 16 vCPUs (AMD EPYC).", "Our DFT code, r²SCAN single point with band energies, 3 runs (54 atoms, 16 k-points): from 12 s (bands at 14 k-points) to 21 s (bands at 59 k-points) on 16 vCPUs (AMD EPYC), summing to 50 s.", "Our DFT code, HSE06 single point with band energies (54 atoms, 3×3×3 k-mesh, bands at 4 k-points): 5.0 min on 32 vCPUs (Intel Xeon).", "Our DFT code, r²SCAN single point with band energies (54 atoms, 36 k-points, bands at 4 k-points): 11 s on 16 vCPUs (AMD EPYC).", "Our DFT code, r²SCAN DFPT Γ-point phonons, permittivity and Born charges with their ground state (54 atoms, 36 k-points, further k-points of its own for the field's response): 1.7 min on 16 vCPUs (AMD EPYC).", "pydefect, finite-size charge corrections, 10 runs: 2 to 3 s each on 4 vCPUs, summing to 24 s.", "Its runs, timed or not, include those on the perfect crystal, and the semilocal search for the defect's structures."]}}